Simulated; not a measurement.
{"formula": "Mg3TiIr4", "space_group": "P4/mmm", "property": "electric field gradients and quadrupole couplings", "method": {"name": "r²SCAN", "program": "dft", "known_error": "These runs use's own PAW data, which differ from the ground state's."}, "notes": ["The gradients are for atoms at rest. Vzz is the tensor's principal value of largest size. A coupling is the size of eQVzz/h, for the isotope's tabulated quadrupole moment Q (Stone, IAEA, INDC(NDS)-0833, 2021). A site's number counts its element's sites in the structure's order.", "Spin–orbit coupling is left out, which can move the gradients at and beside Ir. In our tests it moved some heavy elements' by next to nothing, and Bi's in Bi₂Se₃ by over half."], "caution": "Some of these results are doubtful; see the notes after them.", "values": {"sites": {"Mg1": {"Vzz_1e21_V_per_m2": 0.11, "asymmetry": 0.0, "isotope": "25Mg", "quadrupole_coupling_size_MHz": 0.527, "highest_NQR_line_MHz": 0.158}, "Mg2": {"Vzz_1e21_V_per_m2": -0.03}, "Mg3": {"Vzz_1e21_V_per_m2": 0.06, "asymmetry": 0.0, "isotope": "25Mg", "quadrupole_coupling_size_MHz": 0.288, "highest_NQR_line_MHz": 0.086}, "Ti": {"Vzz_1e21_V_per_m2": -0.36, "asymmetry": 0.0, "isotope": "49Ti", "quadrupole_coupling_size_MHz": 2.12, "highest_NQR_line_MHz": 0.455}, "Ir": {"Vzz_1e21_V_per_m2": -4.4, "asymmetry": 0.05, "Vzz_axis": "at right angles to c", "isotope": "191Ir", "quadrupole_coupling_size_MHz": 86.8, "highest_NQR_line_MHz": 43.4}}}, "structure": {"cell": {"a": 4.347, "c": 6.197}, "sites": [["Mg", "1a", 0, 0, 0], ["Mg", "1b", 0, 0, 0.5], ["Mg", "1c", 0.5, 0.5, 0], ["Ti", "1d", 0.5, 0.5, 0.5], ["Ir", "4i", 0, 0.5, 0.2548]], "relaxed_in": "r²SCAN", "starting_structure": "a calculated one from the Alexandria database"}, "ground_state": {"method": "r²SCAN", "program": "dft", "energy_above_hull_meV_per_atom": 20, "magnetic_order": "none"}, "notes_on_the_results": {"notes": ["At Ir, a coarser mesh of k-points changes the gradient by 7%.", "Among the atoms of Ir, Vzz lies along 2 different directions.", "By Löwdin's projections in the DFT code, Ir's d orbitals hold 8.40 electrons, and dxy + dx²−y² − (dxz + dyz)/2 − dz² is −0.10, with z along the axis of Vzz. These counts move charge from anions to cations, so they compare only between sites with like neighbours, and to about 0.03 electron. A positive imbalance makes Vzz more positive, but uneven p orbitals, which aren't counted, often outweigh it.", "The gradient at Ir is less sure than the known error says.", "At Mg1, Mg2, Mg3 and Ti, a coarser mesh of k-points may change the gradient by up to a quarter, or by 0.04 × 10²¹ V/m² where it is small.", "At Mg2 the asymmetry comes out as 0.00, and 25Mg's coupling and highest NQR line as 0.121 and 0.036 MHz. Only Vzz is given as a value, and it shows only that the gradient is near zero, since in a metal so small a one may be mostly the k-mesh's noise."]}, "run_times": {"this_property": ["r²SCAN single point with electric field gradients (8 atoms, 3,388 k-points): 76 s on 4 vCPUs (Intel Xeon).", "r²SCAN single point with electric field gradients on a coarser k-mesh as a check (8 atoms, 1,694 k-points): 43 s on 4 vCPUs (Intel Xeon).", "r²SCAN single point (8 atoms, 720 k-points): 14 s on 4 vCPUs (AMD EPYC).", "Together these used 8.9 vCPU-minutes."]}}